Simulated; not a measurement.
{"material": "amorphous Hf₆₉Al₂₆Si₅ oxynitride with 30% N", "family": "amorphous high-κ oxides", "design": {"base": "Hf", "second": "Si", "second_percent": 5, "third": "Al", "third_percent": 26, "fourth": null, "fourth_percent": 0, "nitrogen": 30}, "nominal_atomic_percent": {"Al": 9.9, "Hf": 26.27, "N": 18.58, "O": 43.34, "Si": 1.9}, "method": "One cell of this glass, which learned potentials quenched from the melt and DFT then relaxed. One cell's values scatter about the glass's. Springs kept the hot anions from pairing. So fast a quench leaves more disorder than a real glass has, and the composition may really crystallise or unmix. VASP then calculated the cells in r²SCAN+rVV10 at one k-point, without spin. A cell counts as relaxed if no force is over 0.15 eV/Å. A learned potential proposes how the ions follow a strain or a field, and directions in which it slides are pinned. That can leave one cell's modulus a fifth too high. The moduli are Voigt's averages, an upper bound. Neighbours are counted within 1.32 times the cation's usual distance to its three nearest anions, and their means are over the cations. The mean bond length averages each kind of bond's median. The formation energy is from the elements' crystals and molecules, whose runs had their own cutoff and k-meshes, with no correction. The electrons' responses are plain r²SCAN's. The spectrum is of independent electrons on a finer mesh, with the empty bands raised by HSE06's shift. Tauc's line is fitted where α is 30,000 to 200,000 per cm, and no gap is given where it ends well below the cells' lowest transitions. The index is at 633 nm, from ε∞ in a finite field, with that spectrum's dispersion.", "check_against_measurements": {"summary": "Against measurements on dense films and bulk glasses of oxides and oxynitrides, this method's mean error, and its root-mean-square error in a change, were: density 1% low and 5% (45 cases); Young's modulus 18% low and 21% (29 cases); index 1% high and 3% (34 cases); dielectric constant κ 3% low and 37% (76 cases); Tauc gap 13% low and 23% (31 cases, and 1 with no value). Over amorphous materials of all sorts, they were 1% high and 2% for 50 bond lengths, and 1% high and 13% for 53 coordination numbers. No formation energy or thermal conductivity was compared.", "properties": {"density": {"bar": "met", "least_change_taken_as_resolved": "12%"}, "Young's modulus": {"bar": "missed, with an error in a change of 21% (23% among films), against a bar of 11% and 64% for predicting no change", "least_change_taken_as_resolved": "26%"}, "refractive index": {"bar": "missed, with an error in a change of 4.1% among films, against a bar of 3.5% and 19% for predicting no change", "least_change_taken_as_resolved": "7%"}, "dielectric constant κ": {"bar": "missed, with an error in a change of 37% (45% among films), against a bar of 15% and 90% for predicting no change", "least_change_taken_as_resolved": "57%"}, "Tauc gap": {"bar": "missed, with an error in a change of 23%, against a bar of 9% and 39% for predicting no change", "least_change_taken_as_resolved": "26%"}, "mean bond length": {"bar": "missed, with an error in a change of 2.7% among films, against a bar of 2% and 22% for predicting no change", "least_change_taken_as_resolved": "4%"}, "mean coordination number": {"bar": "missed, with an error in a change of 13% (15% among films), against a bar of 10% and 69% for predicting no change", "least_change_taken_as_resolved": "17%"}}}, "atoms_in_the_cell": {"Al": 10, "Hf": 26, "N": 18, "O": 42, "Si": 1}, "density_g_per_cm3": 8.24, "youngs_modulus_gpa": 140.162, "mean_coordination": 5.568, "mean_bond_length_angstrom": 2.05, "formation_energy_ev_per_atom": -2.947, "bulk_modulus_gpa": 116.312, "shear_modulus_gpa": 53.943, "failures": [], "structure_from_the_learned_potential": {"cubic_cell_side_angstrom": 10.594, "positions_angstrom": {"Al": [[0.67, 8.983, 0.041], [2.076, 0.993, 5.087], [6.983, 0.979, 9.047], [8.046, 5.856, 3.201], [4.713, 10.406, 0.092], [6.25, 3.27, 7.081], [8.794, 3.294, 4.829], [9.715, 0.445, 5.641], [9.732, 3.211, 0.346], [1.457, 4.502, 4.935]], "Hf": [[0.691, 7.106, 7.947], [8.851, 6.447, 0.105], [4.256, 5.638, 3.634], [8.012, 10.09, 0.858], [4.937, 10.563, 6.593], [3.096, 9.372, 2.353], [1.374, 4.538, 9.441], [3.811, 4.244, 0.93], [6.616, 8.23, 8.632], [1.043, 6.45, 2.126], [10.018, 7.828, 5.185], [6.76, 2.922, 2.162], [5.553, 7.798, 5.206], [2.204, 1.354, 0.306], [7.326, 0.102, 3.821], [6.641, 4.42, 10.056], [6.084, 7.364, 1.667], [3.208, 7.071, 10.322], [3.314, 2.757, 6.808], [10.39, 0.631, 2.482], [2.453, 7.623, 5.306], [8.093, 5.869, 6.993], [3.902, 2.096, 3.25], [4.591, 5.904, 7.645], [1.903, 10.041, 8.009], [10.236, 3.26, 7.308]], "N": [[0.766, 0.099, 9.668], [10.235, 1.01, 7.255], [2.883, 0.776, 6.784], [2.168, 5.487, 3.529], [10.316, 2.685, 9.295], [4.939, 3.873, 2.947], [6.242, 10.212, 8.085], [6.324, 6.719, 3.6], [2.66, 2.84, 4.857], [2.117, 5.467, 0.534], [6.582, 7.364, 6.856], [7.687, 5.911, 9.037], [7.194, 5.665, 1.198], [2.503, 6.021, 8.461], [8.355, 0.991, 2.238], [4.068, 6.239, 5.665], [1.086, 8.718, 6.597], [1.897, 8.093, 1.199]], "O": [[10.502, 3.607, 5.097], [3.906, 8.82, 6.375], [0.177, 2.186, 1.342], [4.601, 3.85, 7.823], [4.801, 5.285, 9.942], [6.972, 9.235, 2.402], [8.34, 3.693, 6.511], [6.896, 2.684, 8.629], [3.199, 0.201, 4.002], [9.53, 6.549, 2.267], [3.939, 0.572, 1.486], [6.336, 0.433, 0.032], [5.371, 1.97, 6.238], [9.932, 9.602, 1.222], [8.796, 6.24, 4.862], [5.906, 1.425, 3.273], [9.371, 7.524, 7.089], [6.299, 4.943, 6.597], [10.288, 5.204, 8.052], [1.04, 6.162, 5.873], [7.463, 8.217, 0.019], [4.813, 7.607, 8.973], [0.451, 0.711, 4.468], [1.576, 0.057, 1.824], [1.608, 3.612, 7.316], [3.429, 0.232, 9.568], [5.984, 9.814, 5.053], [10.275, 7.677, 9.818], [4.333, 6.29, 1.634], [8.997, 9.595, 4.832], [8.459, 1.539, 4.958], [10.213, 4.904, 0.22], [0.981, 8.034, 3.848], [4.557, 8.769, 0.827], [8.017, 3.17, 0.536], [2.693, 3.077, 9.915], [8.008, 4.026, 3.451], [8.648, 0.478, 9.549], [1.997, 8.42, 9.217], [2.712, 2.733, 1.822], [5.484, 3.048, 0.562], [3.835, 8.058, 3.721]], "Si": [[10.118, 1.009, 8.96]]}}, "structure_relaxed_by_dft": {"cubic_cell_side_angstrom": 10.572, "positions_angstrom": {"Al": [[0.661, 8.97, 0.042], [2.075, 1.017, 5.089], [6.958, 0.986, 9.052], [8.009, 5.808, 3.165], [4.702, 10.387, 0.078], [6.279, 3.271, 7.044], [8.771, 3.262, 4.812], [9.721, 0.403, 5.643], [9.706, 3.203, 0.333], [1.464, 4.486, 4.93]], "Hf": [[0.684, 7.111, 7.921], [8.824, 6.422, 0.086], [4.256, 5.604, 3.643], [7.99, 10.068, 0.867], [4.9, 10.547, 6.581], [3.094, 9.356, 2.354], [1.372, 4.53, 9.414], [3.794, 4.249, 0.948], [6.611, 8.23, 8.626], [1.041, 6.442, 2.111], [10.001, 7.771, 5.143], [6.765, 2.877, 2.135], [5.551, 7.784, 5.191], [2.204, 1.357, 0.322], [7.318, 0.094, 3.834], [6.596, 4.393, 10.018], [6.062, 7.343, 1.662], [3.202, 7.081, 10.281], [3.338, 2.781, 6.811], [10.371, 0.646, 2.476], [2.453, 7.623, 5.287], [8.073, 5.848, 6.95], [3.911, 2.078, 3.246], [4.602, 5.909, 7.635], [1.828, 10.071, 7.972], [10.216, 3.266, 7.278]], "N": [[0.746, 0.108, 9.708], [10.317, 0.944, 7.256], [2.88, 0.804, 6.78], [2.166, 5.467, 3.509], [10.277, 2.682, 9.257], [4.937, 3.85, 2.914], [6.185, 10.199, 8.104], [6.307, 6.684, 3.6], [2.669, 2.852, 4.851], [2.112, 5.475, 0.512], [6.581, 7.357, 6.849], [7.645, 5.894, 9.01], [7.181, 5.629, 1.209], [2.495, 6.016, 8.427], [8.324, 1.007, 2.235], [4.048, 6.233, 5.666], [1.058, 8.701, 6.552], [1.901, 8.095, 1.182]], "O": [[10.475, 3.597, 5.097], [3.886, 8.805, 6.359], [0.185, 2.191, 1.324], [4.639, 3.862, 7.849], [4.777, 5.321, 9.953], [6.966, 9.203, 2.417], [8.295, 3.648, 6.496], [6.894, 2.678, 8.604], [3.2, 0.196, 4.022], [9.511, 6.527, 2.271], [3.936, 0.568, 1.487], [6.323, 0.456, 0.066], [5.355, 1.979, 6.227], [9.909, 9.584, 1.232], [8.766, 6.184, 4.846], [5.898, 1.416, 3.303], [9.347, 7.499, 7.051], [6.276, 4.939, 6.527], [10.236, 5.181, 8.023], [1.03, 6.156, 5.847], [7.452, 8.189, 0.031], [4.81, 7.6, 8.95], [0.459, 0.718, 4.462], [1.582, 0.069, 1.848], [1.611, 3.63, 7.276], [3.397, 0.227, 9.551], [5.992, 9.789, 5.074], [10.243, 7.66, 9.798], [4.308, 6.283, 1.663], [8.988, 9.549, 4.821], [8.462, 1.508, 4.975], [10.192, 4.895, 0.225], [0.996, 8.023, 3.81], [4.557, 8.748, 0.815], [7.993, 3.15, 0.506], [2.684, 3.073, 9.883], [7.99, 3.977, 3.43], [8.619, 0.458, 9.521], [1.96, 8.422, 9.158], [2.706, 2.731, 1.826], [5.45, 3.042, 0.544], [3.85, 8.047, 3.717]], "Si": [[10.095, 1.005, 8.958]]}}, "run_times": ["melt and quench on the learned potential PET-MAD-S 1.6 (with VASP's single points, to correct its pressure), 6 runs (97 to 100 atoms): 4,924 to 9,415 s each on 4 vCPUs (AMD EPYC, Intel Xeon).", "r²SCAN+rVV10 relaxation in VASP, 6 runs (97 to 100 atoms): 267 to 499 s each on 16 vCPUs (AMD EPYC, Intel Xeon).", "r²SCAN response to a field in VASP, 4 runs (97 to 100 atoms): 1,300 to 1,795 s each on 16 vCPUs (AMD EPYC).", "r²SCAN+rVV10 force constants in VASP, 4 runs (97 to 100 atoms): 434 to 834 s each on 16 vCPUs (AMD EPYC, Intel Xeon).", "r²SCAN+rVV10 elastic constants in VASP, 6 runs (97 to 100 atoms): 619 to 1,281 s each on 16 vCPUs (AMD EPYC, Intel Xeon).", "HSE06 levels in VASP, 4 runs (97 to 100 atoms): 192 to 241 s each on 16 vCPUs (AMD EPYC, Intel Xeon).", "r²SCAN optical spectrum in VASP, 4 runs (97 to 100 atoms): 387 to 622 s each on 16 vCPUs (AMD EPYC, Intel Xeon)."]}